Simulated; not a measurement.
{"formula": "V2Ru2SbAs", "space_group": "Pm", "property": "band gap", "method": {"name": "HSE06, without phonons or spin–orbit coupling, but for the values that name the coupling", "program": "dft", "known_error": "In our tests on 13 compounds of Ru, Rh or Os without moments, to which it gave under 2.3 eV, HSE06's gap was always wider than the measured one, by 0.35 eV on average."}, "notes": ["The change that spin–orbit coupling makes to the gap is from HSE06 made self-consistent with it.", "Coordinates of k are in the reciprocal axes of the conventional cell."], "values": {"band_gap_eV": 1.07, "gap_type": "indirect", "valence_top_at": "zone-boundary point k = (0.5, 0.5, −0.5)", "conduction_bottom_at": "zone-boundary point k = (0, 0.5, 0)", "least_direct_gap_eV": 1.31, "least_direct_gap_at": "zone-boundary point k = (0.5, 0, −0.5)", "band_gap_with_spin_orbit_eV": 1.06, "least_direct_gap_with_spin_orbit_eV": 1.28}, "structure": {"cell": {"a": 10.185, "b": 4.15, "c": 10.217, "beta": 109.51}, "sites": [["V", "1a", 0, 0, 0], ["V", "1a", 0.242, 0, 0.7532], ["V", "1a", 0.4926, 0, 0.5073], ["V", "1a", 0.7467, 0, 0.2662], ["V", "1b", 0.1206, 0.5, 0.3916], ["V", "1b", 0.3717, 0.5, 0.1315], ["V", "1b", 0.6155, 0.5, 0.877], ["V", "1b", 0.8737, 0.5, 0.6303], ["Ru", "1a", 0.0005, 0, 0.7535], ["Ru", "1a", 0.2406, 0, 0.512], ["Ru", "1a", 0.5038, 0, 0.2649], ["Ru", "1a", 0.7448, 0, 0.0053], ["Ru", "1b", 0.1241, 0.5, 0.1209], ["Ru", "1b", 0.3632, 0.5, 0.8738], ["Ru", "1b", 0.6103, 0.5, 0.6243], ["Ru", "1b", 0.8724, 0.5, 0.393], ["Sb", "1a", 0.2458, 0, 0.2593], ["Sb", "1a", 0.4936, 0, 0.0074], ["Sb", "1a", 0.7453, 0, 0.7536], ["Sb", "1b", 0.8743, 0.5, 0.1364], ["As", "1a", 0.9943, 0, 0.5075], ["As", "1b", 0.1194, 0.5, 0.8762], ["As", "1b", 0.3671, 0.5, 0.6304], ["As", "1b", 0.6212, 0.5, 0.3842]], "relaxed_in": "r²SCAN", "starting_structure": "a calculated one from the Open Quantum Materials Database"}, "ground_state": {"method": "r²SCAN", "program": "dft", "energy_above_hull_meV_per_atom": 42, "band_gap_eV": 0.35, "band_gap_with_spin_orbit_eV": 0.35, "magnetic_order": "none"}, "run_times": {"this_property": ["HSE06 single point with band energies (24 atoms, 48 k-points, bands at 5 k-points): 1.8 min on 32 vCPUs (Intel Xeon).", "HSE06 single point with band energies (24 atoms, 12 k-points, bands at 2 k-points): 21 s on 16 vCPUs (AMD EPYC).", "HSE06+SOC single point with band energies (24 atoms, 12 k-points, bands at 2 k-points): 7.7 min on 32 vCPUs (Intel Xeon).", "Together these used 5.1 vCPU-hours."]}}